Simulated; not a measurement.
{"material": "amorphous Al₆₅Ge₂₂P₈Si₅ oxide", "family": "silicate glasses and oxynitrides", "design": {"base": "Al", "second": "Si", "second_percent": 5, "third": "P", "third_percent": 8, "fourth": "Ge", "fourth_percent": 22, "nitrogen": 0}, "nominal_atomic_percent": {"Al": 23.94, "Ge": 8.1, "O": 63.17, "P": 2.95, "Si": 1.84}, "method": "One cell of this glass, which learned potentials quenched from the melt and DFT then relaxed. One cell's values scatter about the glass's. Springs kept the hot anions from pairing. So fast a quench leaves more disorder than a real glass has, and the composition may really crystallise or unmix. VASP then calculated the cells in r²SCAN+rVV10 at one k-point, without spin. A cell counts as relaxed if no force is over 0.15 eV/Å. A learned potential proposes how the ions follow a strain or a field, and directions in which it slides are pinned. That can leave one cell's modulus a fifth too high. The moduli are Voigt's averages, an upper bound. Neighbours are counted within 1.32 times the cation's usual distance to its three nearest anions, and their means are over the cations. The mean bond length averages each kind of bond's median. The formation energy is from the elements' crystals and molecules, whose runs had their own cutoff and k-meshes, with no correction. The electrons' responses are plain r²SCAN's. The spectrum is of independent electrons on a finer mesh, with the empty bands raised by HSE06's shift. Tauc's line is fitted where α is 30,000 to 100,000 per cm, and no gap is given where it ends well below the cells' lowest transitions. The index is at 633 nm, from ε∞ in a finite field, with that spectrum's dispersion.", "check_against_measurements": {"summary": "Against measurements on dense films and bulk glasses of oxides and oxynitrides, this method's mean error, and its root-mean-square error in a change, were: density 1% low and 5% (45 cases); Young's modulus 18% low and 21% (29 cases); index 1% high and 3% (34 cases); dielectric constant κ 3% low and 37% (76 cases); Tauc gap 13% low and 23% (31 cases, and 1 with no value). Over amorphous materials of all sorts, they were 1% high and 2% for 50 bond lengths, and 1% high and 13% for 53 coordination numbers. No formation energy or thermal conductivity was compared.", "properties": {"density": {"bar": "met", "least_change_taken_as_resolved": "12%"}, "Young's modulus": {"bar": "missed, with an error in a change of 21% (23% among films), against a bar of 11% and 64% for predicting no change", "least_change_taken_as_resolved": "26%"}, "refractive index": {"bar": "missed, with an error in a change of 4.1% among films, against a bar of 3.5% and 19% for predicting no change", "least_change_taken_as_resolved": "7%"}, "dielectric constant κ": {"bar": "missed, with an error in a change of 37% (45% among films), against a bar of 15% and 90% for predicting no change", "least_change_taken_as_resolved": "45%"}, "Tauc gap": {"bar": "missed, with an error in a change of 23%, against a bar of 9% and 39% for predicting no change", "least_change_taken_as_resolved": "26%"}, "mean bond length": {"bar": "missed, with an error in a change of 2.7% among films, against a bar of 2% and 22% for predicting no change", "least_change_taken_as_resolved": "4%"}, "mean coordination number": {"bar": "missed, with an error in a change of 13% (15% among films), against a bar of 10% and 69% for predicting no change", "least_change_taken_as_resolved": "17%"}}}, "atoms_in_the_cell": {"Al": 25, "Ge": 8, "O": 65, "P": 3, "Si": 2}, "density_g_per_cm3": 3.421, "youngs_modulus_gpa": 114.202, "mean_coordination": 4.5, "mean_bond_length_angstrom": 1.785, "formation_energy_ev_per_atom": -2.769, "static_dielectric_constant": 7.814, "refractive_index": 1.676, "tauc_gap_ev": 5.151, "bulk_modulus_gpa": 78.49, "shear_modulus_gpa": 45.408, "electronic_dielectric_constant": 2.763, "hse06_gap_between_levels_at_gamma_ev": 4.491, "failures": [], "structure_from_the_learned_potential": {"cubic_cell_side_angstrom": 10.582, "positions_angstrom": {"Al": [[7.218, 4.35, 6.265], [9.694, 7.811, 9.149], [4.46, 10.353, 8.335], [4.799, 0.79, 0.273], [10.527, 4.085, 5.254], [6.716, 0.977, 4.62], [2.004, 1.085, 1.611], [2.67, 9.141, 5.871], [10.263, 4.927, 7.894], [2.441, 6.606, 1.03], [6.828, 9.273, 3.204], [8.725, 0.312, 9.948], [8.711, 6.88, 6.427], [5.932, 3.649, 1.17], [2.425, 2.203, 9.41], [7.511, 1.406, 1.588], [2.379, 3.41, 7.128], [7.661, 6.031, 0.518], [9.142, 10.056, 5.852], [9.95, 8.877, 2.999], [10.453, 2.606, 0.992], [0.708, 0.918, 4.023], [7.042, 1.566, 7.211], [6.374, 9.134, 6.487], [3.985, 0.25, 3.27]], "Ge": [[3.624, 4.818, 3.024], [4.688, 2.986, 5.14], [8.154, 4.473, 3.186], [6.78, 8.924, 10.03], [4.255, 8.123, 3.11], [3.904, 5.064, 9.543], [5.651, 6.146, 4.569], [7.938, 3.187, 9.298]], "O": [[8.874, 1.909, 0.497], [3.783, 2.607, 6.553], [7.313, 3.134, 2.367], [4.949, 1.402, 4.228], [3.662, 9.212, 4.385], [6.944, 3.331, 7.784], [9.55, 3.733, 3.825], [4.604, 3.988, 0.074], [9.805, 6.731, 7.8], [1.651, 7.675, 5.71], [7.855, 1.396, 8.839], [8.15, 8.632, 6.39], [2.218, 0.441, 3.27], [3.819, 1.14, 9.354], [0.938, 5.505, 4.515], [5.522, 7.362, 6.024], [4.913, 5.687, 8.238], [5.167, 9.654, 2.445], [6.342, 9.787, 4.867], [8.096, 5.801, 2.132], [9.514, 3.656, 8.882], [6.096, 1.917, 0.627], [0.747, 7.802, 3.383], [2.852, 3.831, 8.773], [5.29, 4.724, 5.666], [5.32, 4.644, 2.582], [1.97, 10.209, 0.495], [7.219, 4.355, 10.493], [9.228, 6.429, 10.324], [3.786, 1.171, 1.623], [10.086, 10.174, 4.297], [10.362, 9.405, 1.356], [7.505, 10.283, 0.531], [0.67, 5.344, 9.423], [0.452, 2.128, 5.422], [0.612, 8.508, 9.721], [5.931, 7.499, 3.388], [6.531, 2.637, 5.513], [5.249, 9.863, 9.932], [6.628, 7.352, 0.13], [0.983, 4.357, 6.78], [6.147, 8.229, 8.188], [0.379, 1.68, 2.395], [3.203, 7.907, 1.808], [5.897, 0.179, 7.337], [8.317, 8.502, 2.955], [1.797, 0.097, 5.764], [3.138, 6.488, 10.041], [3.293, 3.523, 4.127], [1.546, 1.887, 7.851], [10.159, 4.347, 0.927], [2.522, 5.022, 1.778], [10.208, 0.067, 7.129], [9.132, 4.641, 6.351], [7.353, 5.332, 4.612], [1.506, 2.293, 0.284], [8.454, 9.087, 9.241], [0.686, 6.608, 1.011], [7.396, 0.528, 3.067], [3.878, 6.339, 4.012], [7.264, 6.016, 7.182], [8.029, 0.839, 5.914], [10.471, 0.262, 9.928], [3.567, 9.319, 7.332], [9.816, 7.178, 5.129]], "P": [[0.598, 9.706, 0.103], [10.562, 5.595, 0.159], [0.701, 7.002, 4.692]], "Si": [[5.842, 6.755, 7.547], [0.827, 1.008, 6.669]]}}, "structure_relaxed_by_dft": {"cubic_cell_side_angstrom": 10.587, "positions_angstrom": {"Al": [[7.262, 4.351, 6.284], [9.721, 7.787, 9.2], [4.531, 10.411, 8.308], [4.767, 0.721, 0.298], [10.513, 4.093, 5.281], [6.7, 1.014, 4.6], [1.96, 1.14, 1.639], [2.815, 9.072, 5.857], [10.243, 4.915, 7.902], [2.457, 6.596, 0.959], [6.815, 9.296, 3.248], [8.707, 0.254, 9.862], [8.685, 7.063, 6.483], [5.922, 3.627, 1.142], [2.439, 2.214, 9.398], [7.488, 1.369, 1.548], [2.337, 3.379, 7.103], [7.668, 6.01, 0.562], [9.1, 10.092, 5.854], [9.952, 8.874, 3.076], [10.421, 2.6, 0.831], [0.536, 1.057, 3.923], [7.104, 1.622, 7.176], [6.126, 9.179, 6.495], [3.93, 0.289, 3.284]], "Ge": [[3.636, 4.837, 2.984], [4.673, 3.015, 5.139], [8.165, 4.413, 3.196], [6.775, 8.886, 10.016], [4.273, 8.145, 3.029], [3.928, 5.031, 9.51], [5.661, 6.151, 4.557], [7.983, 3.131, 9.369]], "O": [[8.774, 2.008, 0.384], [3.732, 2.573, 6.518], [7.296, 3.097, 2.361], [4.947, 1.455, 4.183], [3.571, 9.243, 4.257], [6.995, 3.349, 7.825], [9.549, 3.642, 3.868], [4.578, 3.921, 0.044], [9.771, 6.731, 7.83], [1.783, 7.61, 5.726], [7.957, 1.373, 8.747], [8.041, 8.727, 6.39], [2.16, 0.667, 3.382], [3.773, 1.074, 9.36], [0.858, 5.527, 4.522], [5.53, 7.33, 6.026], [4.999, 5.632, 8.245], [5.173, 9.697, 2.416], [6.244, 9.851, 4.875], [8.182, 5.763, 2.156], [9.554, 3.67, 8.959], [6.052, 1.879, 0.619], [0.77, 7.83, 3.446], [2.859, 3.82, 8.731], [5.266, 4.736, 5.653], [5.331, 4.661, 2.523], [1.901, 10.203, 0.629], [7.203, 4.362, 10.516], [9.232, 6.422, 10.361], [3.736, 1.135, 1.624], [10.109, 10.219, 4.321], [10.293, 9.32, 1.4], [7.513, 10.297, 0.49], [0.668, 5.383, 9.42], [0.516, 2.054, 5.448], [0.608, 8.555, 9.758], [5.941, 7.532, 3.393], [6.512, 2.655, 5.544], [5.245, 9.846, 9.912], [6.649, 7.356, 0.217], [0.972, 4.37, 6.781], [6.2, 8.18, 8.241], [0.239, 1.652, 2.264], [3.248, 7.894, 1.709], [5.968, 0.27, 7.383], [8.315, 8.509, 3.121], [1.956, 10.545, 6.106], [3.153, 6.47, 9.972], [3.285, 3.566, 4.107], [1.499, 1.9, 7.885], [10.21, 4.346, 0.932], [2.53, 5.024, 1.73], [10.178, 0.05, 7.139], [9.136, 4.532, 6.387], [7.355, 5.295, 4.604], [1.518, 2.306, 0.264], [8.48, 9.053, 9.252], [0.703, 6.617, 1.004], [7.399, 0.523, 3.054], [3.891, 6.364, 3.961], [7.314, 6.032, 7.143], [8.05, 0.902, 5.838], [10.437, 0.285, 10.063], [4.081, 9.25, 7.079], [9.897, 7.301, 5.269]], "P": [[0.547, 9.699, 0.196], [10.577, 5.598, 0.163], [0.736, 7.027, 4.749]], "Si": [[5.886, 6.734, 7.551], [0.858, 0.931, 6.709]]}}, "run_times": ["melt and quench on the learned potential PET-MAD-S 1.6 (with VASP's single points, to correct its pressure), 6 runs (98 to 103 atoms): 6,752 to 8,103 s each on 4 vCPUs (AMD EPYC).", "r²SCAN+rVV10 relaxation in VASP, 6 runs (98 to 103 atoms): 412 to 1,171 s each on 16 vCPUs (AMD EPYC, Intel Xeon).", "r²SCAN response to a field in VASP, 4 runs (98 to 103 atoms): 1,209 to 1,532 s each on 16 vCPUs (AMD EPYC, Intel Xeon).", "r²SCAN+rVV10 force constants in VASP, 4 runs (98 to 103 atoms): 884 to 2,025 s each on 16 vCPUs (AMD EPYC, Intel Xeon).", "r²SCAN+rVV10 elastic constants in VASP, 6 runs (98 to 103 atoms): 1,394 to 1,839 s each on 16 vCPUs (AMD EPYC, Intel Xeon).", "HSE06 levels in VASP, 4 runs (98 to 103 atoms): 186 to 255 s each on 16 vCPUs (AMD EPYC).", "r²SCAN optical spectrum in VASP, 4 runs (98 to 103 atoms): 450 to 914 s each on 16 vCPUs (AMD EPYC, Intel Xeon)."]}